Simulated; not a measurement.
{"formula": "V2RhIr", "space_group": "P4/mmm", "property": "magnetic ground state among collinear orders", "method": {"name": "r²SCAN", "program": "dft", "known_error": "On metals of V to Ni other than oxides and halides in our tests, it told rightly whether a magnet has a net moment or is an antiferromagnet in 82 of 96, made strong magnets' net moments 14% too large on average, and gave moments to 13 of 22 that have no magnetic order. Its competing phases and elements may have used any of our builds. Put on one zero, their energies agreed within 0.13 meV per atom in nine of ten, but about one magnetic run in fifty ended in another state."}, "notes": ["The moments are spins alone, and a site's is that within a sphere whose radius is about 0.4 of its atom's shortest bond.", "The values with spin–orbit coupling rest on a further run, with no atom moved and the spins started along c. All the others leave it out.", "Plain r²SCAN's moments in the antiferromagnetic metals that we tested were about right where the measured ones are large, but 1 to 2 μB too high where those are about 2 μB or less. Plain r²SCAN also gives moments, small or large, to many metals that have no magnetic order."], "caution": "Some of these results are doubtful; see the notes after them.", "values": {"magnetic_order": "antiferromagnetic", "kind_of_order_is_decided_in_this_method": true, "net_moment_μB_per_formula_unit": 0.0, "site_moments_μB": {"V": [0.54, -0.54]}, "with_spin_orbit": {"sizes_of_spin_moments_μB": {"V": 0.55}}, "without_it_on_the_same_k_points": {"sizes_of_spin_moments_μB": {"V": 0.55}}, "list_of_orders": [{"order": "the ground state's order (spins opposed in 3/4 of the V–V pairs at 2.73 Å and none at 3.63 Å)", "energy_meV_per_magnetic_atom": -7.8}, {"order": "no moments", "energy_meV_per_magnetic_atom": 0}, {"order": "spins opposed in none of the V–V pairs at 2.73 Å and all at 3.63 Å (0.8 μB on V)", "energy_meV_per_magnetic_atom": 11.6}]}, "structure": {"cell": {"a": 3.872, "c": 3.623}, "sites": [["V", "2e", 0, 0.5, 0.5], ["Rh", "1a", 0, 0, 0], ["Ir", "1c", 0.5, 0.5, 0]], "relaxed_in": "r²SCAN", "starting_structure": "a calculated one from the Alexandria database"}, "ground_state": {"method": "r²SCAN", "program": "dft", "energy_above_hull_meV_per_atom": 41}, "notes_on_the_results": {"notes": ["By their coarse meshes of k-points, the list's energies can be several meV off.", "Spins are opposed in 3/4 of the V–V pairs at 2.74 Å and in none at 3.62 Å. DFT often gives a metal weak moments that the real one lacks, so this one's may not be real.", "This is the lowest state found from nine collinear starts. The list's distances and energies, per V, are from rougher runs with fewer k-points, on the structure relaxed from parallel spins. With the two compared states relaxed and with the full k-points, this state lies 9.8 meV per V below the state without moments.", "In its magnetic order, a distortion strains the crystal by up to 0.3%, which is averaged out in the structure that is given."]}}